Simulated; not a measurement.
{"material": "amorphous Ca₀.₅Ti₀.₅O₁.₀₉N₀.₂₇ on 4H-SiC", "family": "amorphous insulators on GaN and silicon carbide", "design": {"channel": "4H-SiC", "host": "Ti", "guest": "Ca", "share": 0.5, "nitrogen": 0.2}, "what": "one periodic stack of amorphous Ca₀.₅Ti₀.₅O₁.₀₉N₀.₂₇ and 4H-SiC(0001), with two interfaces", "formula": "Ca22Ti22C120H24N14O57Si120", "method": "Quenched from the melt with the learned potential PET-MAD, and partly relaxed in r²SCAN with the channel's inner planes held. The barriers use this stack's line-up, HSE06 edges for the channel, and dielectric-dependent PBE0 edges for the vibrating glass. The channel is two mirrored halves, whose backs are capped with hydrogen and face each other across a gap.", "check_against_measurements": {"summary": "Barriers for holes were compared with 18 photoemission values from three groups, mostly of simple oxides on GaN. A change of insulator within one group's values was 0.63 eV off, against 1.03 eV for predicting no change, but among the metal oxides alone it was hardly better than predicting no change. Barriers for electrons failed the same check (1.6 eV off, no better than no change), and oxynitrides, the interface's own dipole and the other properties are unchecked.", "properties": {"barrier for holes": {"bar": "missed, with an error in a change of 0.63 eV, where 0.5 was allowed and predicting no change gives 1.03", "least_change_taken_as_resolved": "0.65 eV"}}, "failed": {"barrier for electrons": "an error in a change of 1.63 eV, against a bar of 0.50 and 1.60 for predicting no change"}}, "known_limit": "Against 12 measured cases on GaN and SiC, ten of this method's conduction edges were within about 0.8 eV, as often high as low. MgO's was about 3 eV too low, and that of an oxide of Al and Ti 1.5 eV too high. So a change in the barrier for electrons between insulators was no better than predicting none.", "caveats": ["By our own rule, a cell is partly crystallised if its cations' strongest Bragg peak is over half a perfect crystal's. Glassy ones have 0.15 to 0.4 of it, and some lie between.", "The hybrid's gaps of these glasses can miss those of real films by about 2 eV either way. Silica's is 9.9 eV against a measured 8.9 (Afanas'ev and Stesmans, 2000), and MgO's barriers on GaN are 2.3 eV for holes and 0.1 for electrons, against a measured 1.2 and 2.8 (Supardan and colleagues, 2019)."], "quench_ps": 13.8, "partly_crystallised": false, "strongest_bragg_peak_of_the_cations": 0.219, "barriers_ev": {"electrons": 0.269, "holes": 1.176}, "r2scan_gap_at_one_k_point_ev": 1.608, "largest_force_left_ev_angstrom": 0.05, "structure_from_learned_potential": {"lattice_angstrom": [[9.228, 5.328, 0.0], [-9.228, 5.328, 0.0], [0.0, 0.0, 45.825]], "sites_fractional": [["Si", 0.0013, 0.5062, 0.6007], ["Si", 0.1669, 0.8364, 0.6001], ["Si", 0.002, 0.9988, 0.5997], ["Si", 0.1649, 0.3334, 0.59], ["Si", 0.3344, 0.6729, 0.5988], ["Si", 0.3355, 0.1684, 0.5975], ["Si", 0.5, 0.4996, 0.5972], ["Si", 0.6659, 0.8355, 0.5973], ["Si", 0.4984, 0.9974, 0.5994], ["Si", 0.6655, 0.3325, 0.5986], ["Si", 0.8309, 0.6681, 0.5968], ["Si", 0.8325, 0.168, 0.6001], ["C", 0.167, 0.6688, 0.5853], ["C", 0.3343, 0.0015, 0.5849], ["C", 0.1667, 0.1663, 0.5842], ["C", 0.3327, 0.5025, 0.5847], ["C", 0.4998, 0.8343, 0.5838], ["C", 0.5007, 0.334, 0.5838], ["C", 0.6639, 0.6676, 0.5834], ["C", 0.8359, 0.0027, 0.5855], ["C", 0.666, 0.1658, 0.5853], ["C", 0.8328, 0.5, 0.585], ["C", 0.9999, 0.8343, 0.5843], ["C", 0.9985, 0.336, 0.5852], ["Si", 0.1664, 0.6675, 0.5439], ["Si", 0.3338, 1.0, 0.5436], ["Si", 0.1664, 0.1655, 0.5424], ["Si", 0.3338, 0.5013, 0.5424], ["Si", 0.4997, 0.8339, 0.543], ["Si", 0.5009, 0.3333, 0.5429], ["Si", 0.6665, 0.6669, 0.5427], ["Si", 0.8336, 0.0002, 0.5438], ["Si", 0.666, 0.1659, 0.5438], ["Si", 0.8335, 0.5001, 0.5436], ["Si", 1.0, 0.8334, 0.5434], ["Si", 0.9988, 0.3339, 0.5429], ["C", 0.1667, 0.5, 0.5295], ["C", 0.3333, 0.8333, 0.5295], ["C", 0.1667, 1.0, 0.5295], ["C", 0.3333, 0.3333, 0.5295], ["C", 0.5, 0.6667, 0.5295], ["C", 0.5, 0.1667, 0.5295], ["C", 0.6667, 0.5, 0.5295], ["C", 0.8333, 0.8333, 0.5295], ["C", 0.6667, 1.0, 0.5295], ["C", 0.8333, 0.3333, 0.5295], ["C", 0.0, 0.6667, 0.5295], ["C", 0.0, 0.1667, 0.5295], ["Si", 0.1667, 0.5, 0.4881], ["Si", 0.3333, 0.8333, 0.4881], ["Si", 0.1667, 1.0, 0.4881], ["Si", 0.3333, 0.3333, 0.4881], ["Si", 0.5, 0.6667, 0.4881], ["Si", 0.5, 0.1667, 0.4881], ["Si", 0.6667, 0.5, 0.4881], ["Si", 0.8333, 0.8333, 0.4881], ["Si", 0.6667, 1.0, 0.4881], ["Si", 0.8333, 0.3333, 0.4881], ["Si", 0.0, 0.6667, 0.4881], ["Si", 0.0, 0.1667, 0.4881], ["C", 0.1667, 0.6667, 0.4744], ["C", 0.3333, 0.0, 0.4744], ["C", 0.1667, 0.1667, 0.4744], ["C", 0.3333, 0.5, 0.4744], ["C", 0.5, 0.8333, 0.4744], ["C", 0.5, 0.3333, 0.4744], ["C", 0.6667, 0.6667, 0.4744], ["C", 0.8333, 0.0, 0.4744], ["C", 0.6667, 0.1667, 0.4744], ["C", 0.8333, 0.5, 0.4744], ["C", 0.0, 0.8333, 0.4744], ["C", 0.0, 0.3333, 0.4744], ["Si", 0.1667, 0.6667, 0.4332], ["Si", 0.3333, 0.0, 0.4332], ["Si", 0.1667, 0.1667, 0.4332], ["Si", 0.3333, 0.5, 0.4332], ["Si", 0.5, 0.8333, 0.4332], ["Si", 0.5, 0.3333, 0.4332], ["Si", 0.6667, 0.6667, 0.4332], ["Si", 0.8333, 0.0, 0.4332], ["Si", 0.6667, 0.1667, 0.4332], ["Si", 0.8333, 0.5, 0.4332], ["Si", 0.0, 0.8333, 0.4332], ["Si", 0.0, 0.3333, 0.4332], ["C", 1.0, 0.5, 0.4196], ["C", 0.1667, 0.8333, 0.4196], ["C", 0.0, 0.0, 0.4196], ["C", 0.1667, 0.3333, 0.4196], ["C", 0.3333, 0.6667, 0.4196], ["C", 0.3333, 0.1667, 0.4196], ["C", 0.5, 0.5, 0.4196], ["C", 0.6667, 0.8333, 0.4196], ["C", 0.5, 1.0, 0.4196], ["C", 0.6667, 0.3333, 0.4196], ["C", 0.8333, 0.6667, 0.4196], ["C", 0.8333, 0.1667, 0.4196], ["Si", 1.0, 0.5, 0.3782], ["Si", 0.1667, 0.8333, 0.3782], ["Si", 0.0, 0.0, 0.3782], ["Si", 0.1667, 0.3333, 0.3782], ["Si", 0.3333, 0.6667, 0.3782], ["Si", 0.3333, 0.1667, 0.3782], ["Si", 0.5, 0.5, 0.3782], ["Si", 0.6667, 0.8333, 0.3782], ["Si", 0.5, 1.0, 0.3782], ["Si", 0.6667, 0.3333, 0.3782], ["Si", 0.8333, 0.6667, 0.3782], ["Si", 0.8333, 0.1667, 0.3782], ["C", 0.1667, 0.6667, 0.3645], ["C", 0.3333, 0.0, 0.3645], ["C", 0.1667, 0.1667, 0.3645], ["C", 0.3333, 0.5, 0.3645], ["C", 0.5, 0.8333, 0.3645], ["C", 0.5, 0.3333, 0.3645], ["C", 0.6667, 0.6667, 0.3645], ["C", 0.8333, 0.0, 0.3645], ["C", 0.6667, 0.1667, 0.3645], ["C", 0.8333, 0.5, 0.3645], ["C", 0.0, 0.8333, 0.3645], ["C", 0.0, 0.3333, 0.3645], ["H", 0.1667, 0.6667, 0.3411], ["H", 0.3333, 0.0, 0.3411], ["H", 0.1667, 0.1667, 0.3411], ["H", 0.3333, 0.5, 0.3411], ["H", 0.5, 0.8333, 0.3411], ["H", 0.5, 0.3333, 0.3411], ["H", 0.6667, 0.6667, 0.3411], ["H", 0.8333, 0.0, 0.3411], ["H", 0.6667, 0.1667, 0.3411], ["H", 0.8333, 0.5, 0.3411], ["H", 0.0, 0.8333, 0.3411], ["H", 0.0, 0.3333, 0.3411], ["Si", 0.0035, 0.5028, 0.0004], ["Si", 0.1669, 0.84, 0.0], ["Si", 0.9994, 0.0035, 0.0011], ["Si", 0.1657, 0.3351, 0.0005], ["Si", 0.3348, 0.669, 0.9986], ["Si", 0.3294, 0.1672, 0.0008], ["Si", 0.5005, 0.5034, 0.9991], ["Si", 0.6639, 0.8342, 0.9993], ["Si", 0.499, 0.0028, 0.9989], ["Si", 0.6694, 0.3377, 0.9984], ["Si", 0.8333, 0.6731, 0.9997], ["Si", 0.8354, 0.1704, 0.0007], ["C", 0.1691, 0.6717, 0.0127], ["C", 0.3337, 0.003, 0.014], ["C", 0.1648, 0.1691, 0.0144], ["C", 0.3335, 0.5019, 0.013], ["C", 0.4989, 0.8352, 0.013], ["C", 0.5, 0.3356, 0.0124], ["C", 0.6657, 0.6685, 0.0135], ["C", 0.8315, 0.0009, 0.0135], ["C", 0.6674, 0.1698, 0.0128], ["C", 0.8358, 0.5051, 0.0126], ["C", 0.9998, 0.837, 0.0139], ["C", 0.0007, 0.3361, 0.0144], ["Si", 0.1675, 0.6679, 0.0546], ["Si", 0.3336, 0.0004, 0.055], ["Si", 0.1663, 0.1671, 0.0554], ["Si", 0.3337, 0.5006, 0.0547], ["Si", 0.4997, 0.8335, 0.0545], ["Si", 0.5002, 0.3339, 0.0544], ["Si", 0.6662, 0.6668, 0.0548], ["Si", 0.8326, 0.9998, 0.055], ["Si", 0.6666, 0.1672, 0.0544], ["Si", 0.8336, 0.5008, 0.0544], ["Si", 0.9999, 0.8338, 0.0551], ["Si", 0.0, 0.3338, 0.0553], ["C", 0.1667, 0.5, 0.0686], ["C", 0.3333, 0.8333, 0.0686], ["C", 0.1667, 1.0, 0.0686], ["C", 0.3333, 0.3333, 0.0686], ["C", 0.5, 0.6667, 0.0686], ["C", 0.5, 0.1667, 0.0686], ["C", 0.6667, 0.5, 0.0686], ["C", 0.8333, 0.8333, 0.0686], ["C", 0.6667, 1.0, 0.0686], ["C", 0.8333, 0.3333, 0.0686], ["C", 0.0, 0.6667, 0.0686], ["C", 0.0, 0.1667, 0.0686], ["Si", 0.1667, 0.5, 0.1099], ["Si", 0.3333, 0.8333, 0.1099], ["Si", 0.1667, 1.0, 0.1099], ["Si", 0.3333, 0.3333, 0.1099], ["Si", 0.5, 0.6667, 0.1099], ["Si", 0.5, 0.1667, 0.1099], ["Si", 0.6667, 0.5, 0.1099], ["Si", 0.8333, 0.8333, 0.1099], ["Si", 0.6667, 1.0, 0.1099], ["Si", 0.8333, 0.3333, 0.1099], ["Si", 0.0, 0.6667, 0.1099], ["Si", 0.0, 0.1667, 0.1099], ["C", 0.1667, 0.6667, 0.1237], ["C", 0.3333, 0.0, 0.1237], ["C", 0.1667, 0.1667, 0.1237], ["C", 0.3333, 0.5, 0.1237], ["C", 0.5, 0.8333, 0.1237], ["C", 0.5, 0.3333, 0.1237], ["C", 0.6667, 0.6667, 0.1237], ["C", 0.8333, 0.0, 0.1237], ["C", 0.6667, 0.1667, 0.1237], ["C", 0.8333, 0.5, 0.1237], ["C", 0.0, 0.8333, 0.1237], ["C", 0.0, 0.3333, 0.1237], ["Si", 0.1667, 0.6667, 0.1648], ["Si", 0.3333, 0.0, 0.1648], ["Si", 0.1667, 0.1667, 0.1648], ["Si", 0.3333, 0.5, 0.1648], ["Si", 0.5, 0.8333, 0.1648], ["Si", 0.5, 0.3333, 0.1648], ["Si", 0.6667, 0.6667, 0.1648], ["Si", 0.8333, 0.0, 0.1648], ["Si", 0.6667, 0.1667, 0.1648], ["Si", 0.8333, 0.5, 0.1648], ["Si", 0.0, 0.8333, 0.1648], ["Si", 0.0, 0.3333, 0.1648], ["C", 1.0, 0.5, 0.1785], ["C", 0.1667, 0.8333, 0.1785], ["C", 0.0, 0.0, 0.1785], ["C", 0.1667, 0.3333, 0.1785], ["C", 0.3333, 0.6667, 0.1785], ["C", 0.3333, 0.1667, 0.1785], ["C", 0.5, 0.5, 0.1785], ["C", 0.6667, 0.8333, 0.1785], ["C", 0.5, 1.0, 0.1785], ["C", 0.6667, 0.3333, 0.1785], ["C", 0.8333, 0.6667, 0.1785], ["C", 0.8333, 0.1667, 0.1785], ["Si", 1.0, 0.5, 0.2198], ["Si", 0.1667, 0.8333, 0.2198], ["Si", 0.0, 0.0, 0.2198], ["Si", 0.1667, 0.3333, 0.2198], ["Si", 0.3333, 0.6667, 0.2198], ["Si", 0.3333, 0.1667, 0.2198], ["Si", 0.5, 0.5, 0.2198], ["Si", 0.6667, 0.8333, 0.2198], ["Si", 0.5, 1.0, 0.2198], ["Si", 0.6667, 0.3333, 0.2198], ["Si", 0.8333, 0.6667, 0.2198], ["Si", 0.8333, 0.1667, 0.2198], ["C", 0.1667, 0.6667, 0.2335], ["C", 0.3333, 0.0, 0.2335], ["C", 0.1667, 0.1667, 0.2335], ["C", 0.3333, 0.5, 0.2335], ["C", 0.5, 0.8333, 0.2335], ["C", 0.5, 0.3333, 0.2335], ["C", 0.6667, 0.6667, 0.2335], ["C", 0.8333, 0.0, 0.2335], ["C", 0.6667, 0.1667, 0.2335], ["C", 0.8333, 0.5, 0.2335], ["C", 0.0, 0.8333, 0.2335], ["C", 0.0, 0.3333, 0.2335], ["H", 0.1667, 0.6667, 0.2569], ["H", 0.3333, 0.0, 0.2569], ["H", 0.1667, 0.1667, 0.2569], ["H", 0.3333, 0.5, 0.2569], ["H", 0.5, 0.8333, 0.2569], ["H", 0.5, 0.3333, 0.2569], ["H", 0.6667, 0.6667, 0.2569], ["H", 0.8333, 0.0, 0.2569], ["H", 0.6667, 0.1667, 0.2569], ["H", 0.8333, 0.5, 0.2569], ["H", 0.0, 0.8333, 0.2569], ["H", 0.0, 0.3333, 0.2569], ["O", 0.3476, 0.6773, 0.6343], ["Ti", 0.6643, 0.7787, 0.8718], ["Ca", 0.862, 0.0302, 0.6652], ["O", 0.3296, 0.5024, 0.9125], ["Ti", 0.8278, 0.8356, 0.9369], ["O", 0.4837, 0.6841, 0.7856], ["N", 0.8791, 0.1215, 0.729], ["Ca", 0.902, 0.209, 0.8457], ["O", 0.6522, 0.3238, 0.6346], ["O", 0.6648, 0.108, 0.8803], ["Ti", 0.1719, 0.0074, 0.9383], ["O", 0.1252, 0.3052, 0.7718], ["O", 0.6806, 0.7115, 0.912], ["O", 0.1137, 0.2219, 0.674], ["Ti", 0.4999, 0.919, 0.8719], ["O", 0.7509, 0.6868, 0.7913], ["O", 0.8026, 0.799, 0.6826], ["N", 0.3756, 0.2595, 0.6866], ["O", 0.0186, 0.5018, 0.9645], ["Ca", 0.4305, 0.6931, 0.7343], ["Ca", 0.9438, 0.9175, 0.7326], ["O", 0.6789, 0.8226, 0.7323], ["N", 0.2153, 0.6907, 0.7473], ["O", 0.6118, 0.6148, 0.8544], ["Ti", 0.9456, 0.7163, 0.7864], ["O", 0.3302, 0.9135, 0.8595], ["Ca", 0.7166, 0.5143, 0.8285], ["O", 0.5069, 0.8275, 0.906], ["O", 0.858, 0.0111, 0.919], ["Ti", 0.6598, 0.6709, 0.6548], ["O", 0.167, 0.859, 0.9641], ["Ti", 0.6818, 0.9959, 0.725], ["O", 0.2186, 0.6176, 0.8204], ["N", 0.806, 0.1577, 0.7986], ["Ca", 0.8326, 0.3475, 0.6663], ["O", 0.0926, 0.8689, 0.7664], ["Ca", 0.8684, 0.5364, 0.9351], ["O", 0.1534, 0.1639, 0.9132], ["O", 0.9474, 0.0022, 0.7802], ["Ti", 0.9992, 0.1786, 0.9393], ["N", 0.4963, 0.4967, 0.6345], ["O", 0.0017, 0.009, 0.9645], ["N", 0.6575, 0.8204, 0.9614], ["Ca", 0.1932, 0.289, 0.724], ["O", 0.3087, 0.1587, 0.9653], ["Ca", 0.0913, 0.6322, 0.8554], ["O", 0.9672, 0.5466, 0.7015], ["O", 0.5288, 0.9713, 0.749], ["Ti", 0.3749, 0.088, 0.8397], ["O", 0.8525, 0.1726, 0.9647], ["Ti", 0.5025, 0.6656, 0.94], ["Ti", 0.6686, 0.6482, 0.7124], ["Ca", 0.9939, 0.7486, 0.6666], ["O", 0.8273, 0.6714, 0.7331], ["O", 0.3203, 0.7945, 0.69], ["O", 0.8388, 0.1807, 0.6352], ["Ti", 0.689, 0.2934, 0.8746], ["O", 0.1241, 0.9702, 0.6948], ["O", 0.1653, 0.843, 0.6346], ["Ca", 0.2916, 0.954, 0.7309], ["O", 0.8326, 0.9228, 0.8556], ["O", 0.4032, 0.0526, 0.8034], ["Ca", 0.615, 0.19, 0.7743], ["O", 0.3367, 0.1821, 0.633], ["O", 0.5016, 0.5121, 0.9625], ["O", 0.0007, 0.8578, 0.9175], ["N", 0.3585, 0.1888, 0.7465], ["N", 0.6764, 0.3237, 0.729], ["Ca", 0.7342, 0.889, 0.8066], ["Ca", 0.0478, 0.9752, 0.8738], ["O", 0.5131, 0.6871, 0.6802], ["Ti", 0.838, 0.4994, 0.7351], ["O", 0.0223, 0.0084, 0.6349], ["O", 0.2154, 0.0971, 0.8387], ["O", 0.855, 0.4046, 0.8552], ["Ti", 0.5151, 0.3557, 0.6569], ["O", 0.1308, 0.623, 0.9123], ["Ca", 0.6701, 0.0419, 0.9331], ["O", 0.4917, 0.9728, 0.6348], ["Ca", 0.2916, 0.4776, 0.6621], ["O", 0.5422, 0.2659, 0.8499], ["Ca", 0.4868, 0.3129, 0.9359], ["N", 0.6419, 0.5116, 0.6824], ["O", 0.1598, 0.3421, 0.8559], ["Ca", 0.3196, 0.8386, 0.9327], ["N", 0.3365, 0.6564, 0.9603], ["Ti", 0.161, 0.5104, 0.937], ["O", 0.9955, 0.5041, 0.6358], ["O", 0.488, 0.431, 0.8032], ["Ca", 0.2043, 0.1163, 0.7872], ["Ca", 0.0922, 0.4976, 0.7818], ["O", 0.6814, 0.3887, 0.905], ["O", 0.6315, 0.9819, 0.6858], ["Ca", 0.3762, 0.5405, 0.8317], ["Ti", 0.1908, 0.3373, 0.8939], ["O", 0.6639, 0.8341, 0.6333], ["O", 0.3114, 0.0351, 0.9146], ["N", 0.8889, 0.523, 0.7747], ["N", 0.0322, 0.3264, 0.9128], ["Ti", 0.5608, 0.57, 0.777], ["O", 0.6763, 0.349, 0.9631], ["N", 0.5093, 0.5135, 0.7369], ["O", 0.8361, 0.6919, 0.9638], ["N", 0.5447, 0.8263, 0.8461], ["Ti", 0.1988, 0.1156, 0.6668], ["Ti", 0.9318, 0.159, 0.7705], ["Ti", 0.1663, 0.6295, 0.7108], ["O", 0.4942, 0.9995, 0.9636], ["O", 0.1515, 0.33, 0.9645], ["O", 0.8145, 0.6712, 0.6322], ["Ti", 0.4703, 0.8371, 0.6636], ["Ca", 0.3678, 0.8193, 0.7955], ["O", 0.229, 0.5008, 0.7075], ["Ti", 0.4951, 0.3245, 0.7232], ["O", 0.9753, 0.7134, 0.8256]]}, "structure_after_r2scan": {"lattice_angstrom": [[9.228, 5.328, 0.0], [-9.228, 5.328, 0.0], [0.0, 0.0, 45.825]], "sites_fractional": [["Si", 0.0012, 0.5046, 0.6007], ["Si", 0.168, 0.8358, 0.6002], ["Si", 0.0022, 0.9957, 0.5994], ["Si", 0.1645, 0.3303, 0.5897], ["Si", 0.3343, 0.6691, 0.599], ["Si", 0.3362, 0.1661, 0.5971], ["Si", 0.5012, 0.4958, 0.5976], ["Si", 0.6659, 0.8316, 0.5978], ["Si", 0.4993, 0.9937, 0.5999], ["Si", 0.6665, 0.3287, 0.598], ["Si", 0.8319, 0.666, 0.5968], ["Si", 0.8339, 0.165, 0.6004], ["C", 0.1677, 0.6675, 0.5856], ["C", 0.3356, 0.9995, 0.585], ["C", 0.1669, 0.1641, 0.584], ["C", 0.3331, 0.4992, 0.5849], ["C", 0.5002, 0.8311, 0.5841], ["C", 0.5016, 0.3314, 0.5836], ["C", 0.6645, 0.6652, 0.5836], ["C", 0.8354, 0.9994, 0.5857], ["C", 0.6669, 0.1623, 0.5855], ["C", 0.8331, 0.4979, 0.5849], ["C", 0.0007, 0.8318, 0.5842], ["C", 0.9987, 0.3342, 0.5853], ["Si", 0.1666, 0.6675, 0.5441], ["Si", 0.3343, 0.9996, 0.5437], ["Si", 0.1663, 0.1652, 0.5422], ["Si", 0.3338, 0.5007, 0.5424], ["Si", 0.4997, 0.8334, 0.5433], ["Si", 0.5011, 0.333, 0.5429], ["Si", 0.6664, 0.6664, 0.5429], ["Si", 0.8332, 0.9994, 0.5439], ["Si", 0.6661, 0.1649, 0.5439], ["Si", 0.8336, 0.4999, 0.5436], ["Si", 1.0, 0.8329, 0.5434], ["Si", 0.9988, 0.3337, 0.5429], ["C", 0.1667, 0.5, 0.5295], ["C", 0.3333, 0.8333, 0.5295], ["C", 0.1667, 1.0, 0.5295], ["C", 0.3333, 0.3333, 0.5295], ["C", 0.5, 0.6667, 0.5295], ["C", 0.5, 0.1667, 0.5295], ["C", 0.6667, 0.5, 0.5295], ["C", 0.8333, 0.8333, 0.5295], ["C", 0.6667, 1.0, 0.5295], ["C", 0.8333, 0.3333, 0.5295], ["C", 0.0, 0.6667, 0.5295], ["C", 0.0, 0.1667, 0.5295], ["Si", 0.1667, 0.5, 0.4881], ["Si", 0.3333, 0.8333, 0.4881], ["Si", 0.1667, 1.0, 0.4881], ["Si", 0.3333, 0.3333, 0.4881], ["Si", 0.5, 0.6667, 0.4881], ["Si", 0.5, 0.1667, 0.4881], ["Si", 0.6667, 0.5, 0.4881], ["Si", 0.8333, 0.8333, 0.4881], ["Si", 0.6667, 1.0, 0.4881], ["Si", 0.8333, 0.3333, 0.4881], ["Si", 0.0, 0.6667, 0.4881], ["Si", 0.0, 0.1667, 0.4881], ["C", 0.1667, 0.6667, 0.4744], ["C", 0.3333, 0.0, 0.4744], ["C", 0.1667, 0.1667, 0.4744], ["C", 0.3333, 0.5, 0.4744], ["C", 0.5, 0.8333, 0.4744], ["C", 0.5, 0.3333, 0.4744], ["C", 0.6667, 0.6667, 0.4744], ["C", 0.8333, 0.0, 0.4744], ["C", 0.6667, 0.1667, 0.4744], ["C", 0.8333, 0.5, 0.4744], ["C", 0.0, 0.8333, 0.4744], ["C", 0.0, 0.3333, 0.4744], ["Si", 0.1667, 0.6667, 0.4332], ["Si", 0.3333, 0.0, 0.4332], ["Si", 0.1667, 0.1667, 0.4332], ["Si", 0.3333, 0.5, 0.4332], ["Si", 0.5, 0.8333, 0.4332], ["Si", 0.5, 0.3333, 0.4332], ["Si", 0.6667, 0.6667, 0.4332], ["Si", 0.8333, 0.0, 0.4332], ["Si", 0.6667, 0.1667, 0.4332], ["Si", 0.8333, 0.5, 0.4332], ["Si", 0.0, 0.8333, 0.4332], ["Si", 0.0, 0.3333, 0.4332], ["C", 1.0, 0.5, 0.4196], ["C", 0.1667, 0.8333, 0.4196], ["C", 0.0, 0.0, 0.4196], ["C", 0.1667, 0.3333, 0.4196], ["C", 0.3333, 0.6667, 0.4196], ["C", 0.3333, 0.1667, 0.4196], ["C", 0.5, 0.5, 0.4196], ["C", 0.6667, 0.8333, 0.4196], ["C", 0.5, 1.0, 0.4196], ["C", 0.6667, 0.3333, 0.4196], ["C", 0.8333, 0.6667, 0.4196], ["C", 0.8333, 0.1667, 0.4196], ["Si", 1.0, 0.5, 0.3782], ["Si", 0.1667, 0.8333, 0.3782], ["Si", 0.0, 0.0, 0.3782], ["Si", 0.1667, 0.3333, 0.3782], ["Si", 0.3333, 0.6667, 0.3782], ["Si", 0.3333, 0.1667, 0.3782], ["Si", 0.5, 0.5, 0.3782], ["Si", 0.6667, 0.8333, 0.3782], ["Si", 0.5, 1.0, 0.3782], ["Si", 0.6667, 0.3333, 0.3782], ["Si", 0.8333, 0.6667, 0.3782], ["Si", 0.8333, 0.1667, 0.3782], ["C", 0.1667, 0.6667, 0.3645], ["C", 0.3333, 0.0, 0.3645], ["C", 0.1667, 0.1667, 0.3645], ["C", 0.3333, 0.5, 0.3645], ["C", 0.5, 0.8333, 0.3645], ["C", 0.5, 0.3333, 0.3645], ["C", 0.6667, 0.6667, 0.3645], ["C", 0.8333, 0.0, 0.3645], ["C", 0.6667, 0.1667, 0.3645], ["C", 0.8333, 0.5, 0.3645], ["C", 0.0, 0.8333, 0.3645], ["C", 0.0, 0.3333, 0.3645], ["H", 0.1667, 0.6667, 0.3411], ["H", 0.3333, 0.0, 0.3411], ["H", 0.1667, 0.1667, 0.3411], ["H", 0.3333, 0.5, 0.3411], ["H", 0.5, 0.8333, 0.3411], ["H", 0.5, 0.3333, 0.3411], ["H", 0.6667, 0.6667, 0.3411], ["H", 0.8333, 0.0, 0.3411], ["H", 0.6667, 0.1667, 0.3411], ["H", 0.8333, 0.5, 0.3411], ["H", 0.0, 0.8333, 0.3411], ["H", 0.0, 0.3333, 0.3411], ["Si", 0.0025, 0.501, 0.0006], ["Si", 0.1657, 0.8385, 0.9999], ["Si", 0.9987, 0.001, 0.0012], ["Si", 0.1646, 0.3334, 0.0008], ["Si", 0.3335, 0.6661, 0.999], ["Si", 0.329, 0.1649, 0.0004], ["Si", 0.4996, 0.5008, 0.9992], ["Si", 0.6634, 0.8316, 0.9993], ["Si", 0.4974, 0.0007, 0.9991], ["Si", 0.6688, 0.3364, 0.9988], ["Si", 0.833, 0.6711, 0.9998], ["Si", 0.8345, 0.1686, 0.0007], ["C", 0.1681, 0.6703, 0.0127], ["C", 0.3326, 0.0013, 0.014], ["C", 0.1647, 0.1674, 0.0142], ["C", 0.3328, 0.4998, 0.0133], ["C", 0.4985, 0.8337, 0.0131], ["C", 0.499, 0.3334, 0.0125], ["C", 0.6652, 0.6662, 0.0136], ["C", 0.8311, 0.9993, 0.0136], ["C", 0.6666, 0.168, 0.0128], ["C", 0.8355, 0.5037, 0.0128], ["C", 0.9991, 0.8352, 0.014], ["C", 0.9996, 0.3346, 0.0146], ["Si", 0.1674, 0.6677, 0.0545], ["Si", 0.3333, 0.0001, 0.0549], ["Si", 0.1662, 0.1667, 0.0552], ["Si", 0.3335, 0.5, 0.0547], ["Si", 0.4995, 0.8331, 0.0545], ["Si", 0.4998, 0.3333, 0.0543], ["Si", 0.6662, 0.6664, 0.0547], ["Si", 0.8324, 0.9994, 0.0549], ["Si", 0.6664, 0.1668, 0.0544], ["Si", 0.8337, 0.5007, 0.0545], ["Si", 0.9998, 0.8335, 0.0551], ["Si", 0.9997, 0.3334, 0.0553], ["C", 0.1667, 0.5, 0.0686], ["C", 0.3333, 0.8333, 0.0686], ["C", 0.1667, 1.0, 0.0686], ["C", 0.3333, 0.3333, 0.0686], ["C", 0.5, 0.6667, 0.0686], ["C", 0.5, 0.1667, 0.0686], ["C", 0.6667, 0.5, 0.0686], ["C", 0.8333, 0.8333, 0.0686], ["C", 0.6667, 1.0, 0.0686], ["C", 0.8333, 0.3333, 0.0686], ["C", 0.0, 0.6667, 0.0686], ["C", 0.0, 0.1667, 0.0686], ["Si", 0.1667, 0.5, 0.1099], ["Si", 0.3333, 0.8333, 0.1099], ["Si", 0.1667, 1.0, 0.1099], ["Si", 0.3333, 0.3333, 0.1099], ["Si", 0.5, 0.6667, 0.1099], ["Si", 0.5, 0.1667, 0.1099], ["Si", 0.6667, 0.5, 0.1099], ["Si", 0.8333, 0.8333, 0.1099], ["Si", 0.6667, 1.0, 0.1099], ["Si", 0.8333, 0.3333, 0.1099], ["Si", 0.0, 0.6667, 0.1099], ["Si", 0.0, 0.1667, 0.1099], ["C", 0.1667, 0.6667, 0.1237], ["C", 0.3333, 0.0, 0.1237], ["C", 0.1667, 0.1667, 0.1237], ["C", 0.3333, 0.5, 0.1237], ["C", 0.5, 0.8333, 0.1237], ["C", 0.5, 0.3333, 0.1237], ["C", 0.6667, 0.6667, 0.1237], ["C", 0.8333, 0.0, 0.1237], ["C", 0.6667, 0.1667, 0.1237], ["C", 0.8333, 0.5, 0.1237], ["C", 0.0, 0.8333, 0.1237], ["C", 0.0, 0.3333, 0.1237], ["Si", 0.1667, 0.6667, 0.1648], ["Si", 0.3333, 0.0, 0.1648], ["Si", 0.1667, 0.1667, 0.1648], ["Si", 0.3333, 0.5, 0.1648], ["Si", 0.5, 0.8333, 0.1648], ["Si", 0.5, 0.3333, 0.1648], ["Si", 0.6667, 0.6667, 0.1648], ["Si", 0.8333, 0.0, 0.1648], ["Si", 0.6667, 0.1667, 0.1648], ["Si", 0.8333, 0.5, 0.1648], ["Si", 0.0, 0.8333, 0.1648], ["Si", 0.0, 0.3333, 0.1648], ["C", 1.0, 0.5, 0.1785], ["C", 0.1667, 0.8333, 0.1785], ["C", 0.0, 0.0, 0.1785], ["C", 0.1667, 0.3333, 0.1785], ["C", 0.3333, 0.6667, 0.1785], ["C", 0.3333, 0.1667, 0.1785], ["C", 0.5, 0.5, 0.1785], ["C", 0.6667, 0.8333, 0.1785], ["C", 0.5, 1.0, 0.1785], ["C", 0.6667, 0.3333, 0.1785], ["C", 0.8333, 0.6667, 0.1785], ["C", 0.8333, 0.1667, 0.1785], ["Si", 1.0, 0.5, 0.2198], ["Si", 0.1667, 0.8333, 0.2198], ["Si", 0.0, 0.0, 0.2198], ["Si", 0.1667, 0.3333, 0.2198], ["Si", 0.3333, 0.6667, 0.2198], ["Si", 0.3333, 0.1667, 0.2198], ["Si", 0.5, 0.5, 0.2198], ["Si", 0.6667, 0.8333, 0.2198], ["Si", 0.5, 1.0, 0.2198], ["Si", 0.6667, 0.3333, 0.2198], ["Si", 0.8333, 0.6667, 0.2198], ["Si", 0.8333, 0.1667, 0.2198], ["C", 0.1667, 0.6667, 0.2335], ["C", 0.3333, 0.0, 0.2335], ["C", 0.1667, 0.1667, 0.2335], ["C", 0.3333, 0.5, 0.2335], ["C", 0.5, 0.8333, 0.2335], ["C", 0.5, 0.3333, 0.2335], ["C", 0.6667, 0.6667, 0.2335], ["C", 0.8333, 0.0, 0.2335], ["C", 0.6667, 0.1667, 0.2335], ["C", 0.8333, 0.5, 0.2335], ["C", 0.0, 0.8333, 0.2335], ["C", 0.0, 0.3333, 0.2335], ["H", 0.1667, 0.6667, 0.2569], ["H", 0.3333, 0.0, 0.2569], ["H", 0.1667, 0.1667, 0.2569], ["H", 0.3333, 0.5, 0.2569], ["H", 0.5, 0.8333, 0.2569], ["H", 0.5, 0.3333, 0.2569], ["H", 0.6667, 0.6667, 0.2569], ["H", 0.8333, 0.0, 0.2569], ["H", 0.6667, 0.1667, 0.2569], ["H", 0.8333, 0.5, 0.2569], ["H", 0.0, 0.8333, 0.2569], ["H", 0.0, 0.3333, 0.2569], ["O", 0.3467, 0.6674, 0.6345], ["Ti", 0.692, 0.7475, 0.8708], ["Ca", 0.8699, 0.0212, 0.6652], ["O", 0.3328, 0.496, 0.913], ["Ti", 0.8316, 0.8335, 0.937], ["O", 0.504, 0.6658, 0.7863], ["N", 0.8868, 0.096, 0.7305], ["Ca", 0.9098, 0.1647, 0.8483], ["O", 0.6552, 0.3154, 0.634], ["O", 0.6739, 0.0784, 0.8803], ["Ti", 0.171, 0.0062, 0.9371], ["O", 0.1361, 0.2781, 0.7722], ["O", 0.6825, 0.7024, 0.9122], ["O", 0.1238, 0.2008, 0.6757], ["Ti", 0.5112, 0.8894, 0.8736], ["O", 0.771, 0.6657, 0.7926], ["O", 0.8071, 0.7818, 0.6837], ["N", 0.3876, 0.2307, 0.6864], ["O", 0.0175, 0.5002, 0.9646], ["Ca", 0.4415, 0.665, 0.7335], ["Ca", 0.9546, 0.892, 0.7331], ["O", 0.6892, 0.7962, 0.7332], ["N", 0.2264, 0.6646, 0.7472], ["O", 0.6415, 0.5808, 0.855], ["Ti", 0.9666, 0.6959, 0.7909], ["O", 0.3516, 0.8974, 0.8593], ["Ca", 0.7306, 0.4758, 0.8269], ["O", 0.4937, 0.8154, 0.9101], ["O", 0.856, 0.0075, 0.9198], ["Ti", 0.6615, 0.661, 0.6556], ["O", 0.1633, 0.8562, 0.9641], ["Ti", 0.6907, 0.9681, 0.7254], ["O", 0.2369, 0.5972, 0.8195], ["N", 0.8161, 0.123, 0.7998], ["Ca", 0.8324, 0.34, 0.6659], ["O", 0.1126, 0.8421, 0.77], ["Ca", 0.8661, 0.5296, 0.9351], ["O", 0.1582, 0.1648, 0.9164], ["O", 0.9612, 0.9746, 0.7805], ["Ti", 0.9978, 0.1732, 0.9398], ["N", 0.4987, 0.4888, 0.6349], ["O", 0.9992, 0.0036, 0.9646], ["N", 0.6565, 0.8168, 0.9615], ["Ca", 0.2007, 0.2653, 0.7239], ["O", 0.3113, 0.1552, 0.9648], ["Ca", 0.0992, 0.5673, 0.8574], ["O", 0.9757, 0.517, 0.703], ["O", 0.5384, 0.947, 0.749], ["Ti", 0.3921, 0.0669, 0.8393], ["O", 0.8498, 0.1694, 0.9648], ["Ti", 0.4995, 0.6627, 0.9405], ["Ti", 0.6845, 0.6246, 0.7128], ["Ca", 0.9971, 0.7249, 0.6655], ["O", 0.8418, 0.6464, 0.733], ["O", 0.3268, 0.7777, 0.69], ["O", 0.8455, 0.1767, 0.6356], ["Ti", 0.6999, 0.2646, 0.8751], ["O", 0.1292, 0.9457, 0.6949], ["O", 0.1691, 0.8478, 0.6349], ["Ca", 0.3037, 0.9324, 0.7292], ["O", 0.8581, 0.8954, 0.8541], ["O", 0.4196, 0.0319, 0.8028], ["Ca", 0.6302, 0.1612, 0.7751], ["O", 0.3385, 0.1801, 0.6325], ["O", 0.5001, 0.5074, 0.9627], ["O", 0.9973, 0.8521, 0.9163], ["N", 0.3621, 0.1642, 0.7458], ["N", 0.6877, 0.3109, 0.7322], ["Ca", 0.7449, 0.8617, 0.8068], ["Ca", 0.0602, 0.8874, 0.8657], ["O", 0.5147, 0.6721, 0.68], ["Ti", 0.856, 0.4792, 0.7377], ["O", 0.0233, 0.0038, 0.6344], ["O", 0.2293, 0.0711, 0.8384], ["O", 0.8644, 0.3691, 0.855], ["Ti", 0.519, 0.3438, 0.6562], ["O", 0.1297, 0.6148, 0.9119], ["Ca", 0.666, 0.032, 0.9345], ["O", 0.495, 0.9661, 0.6353], ["Ca", 0.295, 0.4657, 0.661], ["O", 0.5589, 0.2424, 0.8493], ["Ca", 0.4913, 0.3084, 0.9359], ["N", 0.6521, 0.4954, 0.6813], ["O", 0.1655, 0.3422, 0.8567], ["Ca", 0.3126, 0.8316, 0.9333], ["N", 0.3344, 0.651, 0.9608], ["Ti", 0.1584, 0.5036, 0.9379], ["O", 0.9952, 0.5052, 0.636], ["O", 0.5045, 0.4102, 0.8029], ["Ca", 0.2191, 0.0931, 0.7876], ["Ca", 0.107, 0.4704, 0.7827], ["O", 0.6881, 0.3559, 0.9058], ["O", 0.6401, 0.9649, 0.6864], ["Ca", 0.3976, 0.525, 0.832], ["Ti", 0.194, 0.3306, 0.8951], ["O", 0.6618, 0.8247, 0.6341], ["O", 0.305, 0.0229, 0.9131], ["N", 0.9063, 0.5041, 0.7783], ["N", 0.0341, 0.3228, 0.9128], ["Ti", 0.58, 0.5511, 0.7772], ["O", 0.6773, 0.3501, 0.9636], ["N", 0.5216, 0.4906, 0.7373], ["O", 0.8375, 0.6885, 0.9639], ["N", 0.5583, 0.7852, 0.85], ["Ti", 0.2045, 0.0925, 0.6667], ["Ti", 0.9432, 0.1305, 0.7717], ["Ti", 0.1775, 0.6077, 0.7107], ["O", 0.4906, 0.9966, 0.9639], ["O", 0.149, 0.3287, 0.9649], ["O", 0.8185, 0.6693, 0.6321], ["Ti", 0.4786, 0.8263, 0.6631], ["Ca", 0.3695, 0.7951, 0.793], ["O", 0.2402, 0.4788, 0.7071], ["Ti", 0.5017, 0.3, 0.7238], ["O", 0.9967, 0.6941, 0.8311]]}, "definitions": "The barrier for holes is the channel's valence edge less the insulator's, and that for electrons is the insulator's conduction edge less the channel's. By our own rule, the glass's valence edge passes over one filled level for every 20 anions, which in oxides usually puts it 0.2 to 0.7 eV under the highest, and with nitrogen can put it further. Its conduction edge passes over up to as many empty levels that are spread over fewer than ten atoms.", "run_times": ["r²SCAN and HSE06 on the channel's crystal (8 atoms): 8 s on 16 vCPUs (Intel Xeon).", "melt, quench and vibrations of the glass with PET-MAD, 6 runs (109 atoms): 1,620 to 3,304 s each on 4 vCPUs (AMD EPYC).", "r²SCAN relaxation of the glass in the DFT code, 6 runs (109 atoms): 229 to 858 s each on 16 vCPUs (Intel Xeon).", "levels of the glass in the DFT code, once with HSE06 and twice with dielectric-dependent PBE0, 6 runs (109 atoms): 409 to 822 s each on 16 vCPUs (Intel Xeon).", "melt and quench of the insulator on the channel with PET-MAD, 10 runs (283 atoms): 1,119 to 1,711 s each on 16 vCPUs (AMD EPYC).", "r²SCAN relaxation of the stack in the DFT code, 10 runs (379 atoms): 227 to 653 s each on 16 vCPUs (Intel Xeon)."]}